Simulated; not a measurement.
{"formula": "K2AgMoBr6", "space_group": "R-3m", "property": "relaxed structure and formation energy", "method": {"name": "r²SCAN+U+rVV10 (U = 2.7 eV on Mo)", "program": "dft", "known_error": "On oxides and halides with a U in our tests, it missed measured formation enthalpies by 0.03 eV per atom and volumes by 2% on average. Its competing phases and elements may have used any of our builds. Put on one zero, their energies agreed within 0.13 meV per atom in nine of ten, but about one magnetic run in fifty ended in another state."}, "notes": ["The hull is built from a list of measured and predicted phases of these elements, in the same method. Most of those were relaxed by a learned potential and then loosely by DFT, which in a few left the potential's cell as it was.", "The energies of the metals with a U, and of O₂, F₂ and Cl₂, each have a shift that is fitted to measured formation enthalpies.", "A label such as K1 counts that element's sites, in the structure's order.", "The formation energy is relative to bcc K, fcc Ag, Mo's fitted energy and solid Br₂.", "Its gap is called direct or indirect in the zone of the magnetic cell, which is twice as large as the crystal's primitive cell and folds its bands.", "r²SCAN+U+rVV10 can choose the wrong magnetic order, or give one to a crystal that really has none."], "caution": "Some of these results are doubtful; see the notes after them.", "structure": {"cell": {"a": 7.456, "c": 38.832}, "sites": [["K", "6c", 0, 0, 0.1274], ["K", "6c", 0, 0, 0.3022], ["Ag", "6c", 0, 0, 0.4168], ["Mo", "3a", 0, 0, 0], ["Mo", "3b", 0, 0, 0.5], ["Br", "18h", 0.1637, 0.8363, 0.0394], ["Br", "18h", 0.1691, 0.8309, 0.462]], "relaxed_in": "r²SCAN+U+rVV10 (U = 2.7 eV on Mo)", "before_relaxation": {"source": "a calculated one from the Alexandria database", "space_group": "R-3m", "cell": {"a": 7.567, "c": 39.9}, "sites": [["K", "6c", 0, 0, 0.1288], ["K", "6c", 0, 0, 0.305], ["Ag", "6c", 0, 0, 0.4163], ["Mo", "3a", 0, 0, 0], ["Mo", "3b", 0, 0, 0.5], ["Br", "18h", 0.1619, 0.8381, 0.0384], ["Br", "18h", 0.165, 0.835, 0.4625]]}}, "values": {"formation_energy_eV_per_atom": -1.21, "energy_above_hull_meV_per_atom": 30, "band_gap_eV": 2.42, "gap_is_direct": false, "least_direct_gap_eV": 2.44, "density_g_per_cm3": 4.06, "volume_Å3_per_atom": 31.16, "magnetic_order": "antiferromagnetic", "kind_of_order_is_decided_in_this_method": true, "net_moment_μB_per_formula_unit": 0.0, "dimensions_of_bonding": 3, "is_polar": false, "nearest_neighbours_Å": {"Mo–Br": 2.61, "Ag–Br": 2.78, "K–Br": 3.51}, "neighbours": {"K1": "12 Br (3 at 3.68, 6 at 3.73 and 3 at 4.02 Å) [KBr₁₂ anticuboctahedron]", "K2": "9 Br (3 at 3.51 and 6 at 3.74 Å) [3 more Br at 4.34 Å]", "Ag": "6 Br (3 at 2.78 and 3 at 2.80 Å) and 1 Mo at 3.23 Å [AgBr₆ octahedron, angles 85 to 95°]", "Mo1": "6 Br at 2.61 Å [MoBr₆ octahedron]", "Mo2": "6 Br at 2.64 Å and 2 Ag at 3.23 Å [MoBr₆ octahedron]", "Br1": "1 Mo at 2.61 Å, 1 Ag at 2.78 Å (Mo–Br–Ag 178°) and 4 K (1 at 3.51, 2 at 3.74 and 1 at 4.02 Å)", "Br2": "1 Mo at 2.64 Å, 1 Ag at 2.80 Å (Mo–Br–Ag 73°) and 3 K (1 at 3.68 and 2 at 3.73 Å)"}, "lowest_mixture_of_other_formulas": [{"formula": "K3Mo2Br9", "space_group": "P6_3/m", "share_of_atoms": 0.7, "formation_energy_eV_per_atom": -1.364, "structure_is_from": "the Materials Project"}, {"formula": "AgBr", "space_group": "Fm-3m", "share_of_atoms": 0.2, "formation_energy_eV_per_atom": -0.436, "structure_is_from": "the Materials Project"}, {"formula": "KBr", "space_group": "Fm-3m", "share_of_atoms": 0.1, "formation_energy_eV_per_atom": -1.979, "structure_is_from": "the Materials Project"}], "energy_above_that_mixture_meV_per_atom": 30}, "notes_on_the_results": {"notes": ["DFT reaches this structure both by itself and after a learned potential has taken the relaxation's first steps. No distortion of lower symmetry was looked for, except any that an order of spins or orbitals brings, so the crystal may be unstable against one.", "Through its 6 Br, Ag shares a face with 1 Mo, and corners with 3 Mo. Through its 6 Br, Mo1 shares corners with 6 Ag. Through its 6 Br, Mo2 shares faces with 2 Ag. That count leaves out K.", "Another structure of this formula, one from the Materials Project in space group Fm-3m, lies 10 meV per atom above the crystal.", "Occupations of the d shells' natural orbitals, out of 1 for each spin, with U = 2.7 eV on Mo: Mo1, majority 0.99 × 3, 0.41 × 2 and minority 0.30 × 2, 0.09 × 3; Mo2, majority 0.99 × 3, 0.40 × 2 and minority 0.30 × 2, 0.10, 0.09 × 2.", "The gap in r²SCAN+U+rVV10 may be too narrow, but a U on Mo or W can also open a gap in a crystal that is really a metal."]}, "run_times": {"relaxation_and_ground_state": ["The learned potential PET-MAD, first guess at the structure, which DFT may not use (20 atoms): 20 s on 4 vCPUs (AMD EPYC).", "r²SCAN+U+rVV10 single point, 3 runs (20 atoms, spin-polarised): from 27 s to 30 s (both of those: 16 k-points, light settings) on 4 vCPUs (Intel Xeon), summing to 85 s.", "r²SCAN+U+rVV10 single point, 9 runs (spin-polarised): from 10 s (20 atoms, 25 k-points) to 1.7 min (40 atoms, 16 k-points, light settings) on 16 vCPUs (Intel Xeon), summing to 6.6 min.", "r²SCAN+U+rVV10 relaxation, 2 runs (20 atoms, spin-polarised): 14 s (16 k-points, 5 steps) and 24 s (25 k-points, 6 steps) on 16 vCPUs (Intel Xeon).", "r²SCAN+U+rVV10 single point (20 atoms, 16 k-points, light settings): 44 s on 4 vCPUs (Intel Xeon).", "r²SCAN+U+rVV10 single point with band energies, 2 runs (40 atoms, 32 k-points, spin-polarised): 2.3 min (bands at 38 k-points) and 2.8 min (bands at 54 k-points) on 16 vCPUs (Intel Xeon).", "Together these used 3.4 vCPU-hours."]}}